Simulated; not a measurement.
{"formula": "SrNi(PO4)2", "space_group": "C2/m", "property": "spin–orbit splittings at the band edges", "method": {"name": "r²SCAN with spin–orbit coupling", "program": "dft", "known_error": "In our tests on 11 semiconductors with no atom heavier than tellurium, r²SCAN's split-off energies were typically 5% under the measured ones (in Carrier and Wei, arXiv:cond-mat/0403409), while its gaps are usually too narrow, and its spin splittings have had only one test against measurement (Sakano et al., arXiv:1205.3005)."}, "notes": ["The bands, and so the gap, were made self-consistent with spin–orbit coupling, with no atom moved.", "The crystal has an inversion, which with time reversal keeps every level twofold, so no band's spins are split.", "Coordinates of k are in the reciprocal axes of the conventional cell.", "The remaining notes are on the crystal's structure and ground state.", "In a compound of low-spin Fe, Co or Ni without moments, the gap in r²SCAN+U can be too wide as well as too narrow."], "structure": {"cell": {"a": 7.732, "b": 5.091, "c": 7.264, "beta": 94.49}, "sites": [["Sr", "2a", 0, 0, 0], ["Ni", "2c", 0, 0, 0.5], ["P", "4i", 0.3699, 0, 0.6989], ["O", "4i", 0.2366, 0, 0.5337], ["O", "4i", 0.3111, 0, 0.8927], ["O", "8j", 0.0118, 0.2512, 0.3124]], "relaxed_in": "r²SCAN+U (U = 2.4 eV on Ni)", "starting_structure": "a calculated one from the Alexandria database"}, "values": {"r²SCAN_gap_without_the_coupling_eV": 0.8, "r²SCAN_gap_with_the_coupling_eV": 0.81, "valence_top_at": "zone-boundary point k = (1, 0, −0.5)", "conduction_bottom_at": "zone-boundary point k = (0.5, 0.5, 0)", "valence_spin_splitting_meV": 0, "valence_spin_splitting_coefficient_α_eV_Å": 0, "conduction_spin_splitting_meV": 0, "conduction_spin_splitting_coefficient_α_eV_Å": 0}, "ground_state": {"method": "r²SCAN+U", "program": "dft", "energy_above_hull_meV_per_atom": 136, "magnetic_order": "none"}, "notes_on_the_results": {"notes": ["Without the coupling, neither edge is a threefold level that lies clear of the other bands, so no split-off energy is given."]}, "run_times": {"this_property": ["r²SCAN single point, 2 runs (12 atoms): 9 s (64 k-points) and 17 s (288 k-points) on 4 vCPUs (AMD EPYC).", "r²SCAN single point with band energies (12 atoms, 180 k-points, bands at 235 k-points): 11 s on 16 vCPUs (AMD EPYC).", "r²SCAN single point with band energies (12 atoms, 180 k-points, bands at 64 k-points): 19 s on 4 vCPUs (AMD EPYC).", "r²SCAN+SOC single point with band energies (12 atoms, 108 k-points, with a search for the band edges over many further k-points): 8 s on 16 vCPUs (AMD EPYC).", "Together these used 8.1 vCPU-minutes."]}}